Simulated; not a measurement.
{"formula": "BaSrAg4", "space_group": "Immm", "property": "orbital make-up of the electronic states", "method": {"name": "r²SCAN, with Löwdin's projections of the states", "program": "our DFT code", "known_error": "In our tests on 61 crystals, our DFT code and VASP agreed within 0.05 eV on a centre and 1 point on a share nine times in ten, but another choice of orbitals often changes a share by 10 to 60% of itself, and typically moves a centre by 0.1 eV, or by 0.3 for an early metal's d and 0.7 for a metal's p."}, "notes": ["Our DFT code projects the states on free atoms' orbitals, made orthogonal by Löwdin's method, and our own script averages over energy, so counts and shares are approximate.", "A shell's centre is the mean energy of the middle 80% of its filled states, over all its element's atoms, and its marks are the means around their 10% and 90% points. Its count includes its share of the bonds, so a formally empty shell has one too.", "Energies are from the Fermi level, and states are counted down to −12 eV, or −17 for Ba 5p. A shell may have gaps between its marks, so its centre is a mean and needn't be a level. Weight in a distant band can pull a mark far out, and the centre too.", "Densities of states are of both spins, and are converged to about 5%, except beside narrow peaks and in dips. Those at the Fermi level are averaged over about 0.1 eV, so beside a steep edge they take in its tail.", "The empty d shells of Ba and Sr are projected on for the shares, and not for the counts.", "The d shells of Ba and Sr are wide enough to take in part of the neighbours' states, so their weight at the Fermi level can be too high.", "These states are calculated without spin–orbit coupling, which would split Ba 5p."], "caution": "Some of these results are doubtful; see the notes after them.", "values": {"filled_shells": {"Ba 5p": {"electrons_per_atom": 6.0, "centre_eV": -14.12, "lower_mark_eV": -14.2, "upper_mark_eV": -14.1}, "Ag 4d": {"electrons_per_atom": 9.9, "centre_eV": -4.93, "lower_mark_eV": -5.7, "upper_mark_eV": -4.1}}, "states_at_the_fermi_level_per_eV_per_atom": 0.35, "mean_states_per_eV_per_atom_in_ranges_from_the_fermi_level": {"−1.5 to 0 eV": 0.3, "−0.3 to 0 eV": 0.3, "0 to 0.3 eV": 0.41, "0 to 1.5 eV": 0.68}, "shares_at_the_fermi_level_percent": {"Ba 5d": 26, "Sr 4d": 17, "Ag 4d": 4, "the rest": 52}, "states_at_the_fermi_level_per_eV_per_atom_of_its_element": {"Ba 5d": 0.55, "Sr 4d": 0.35, "Ag 4d": 0.022}}, "structure": {"cell": {"a": 4.787, "b": 8.347, "c": 8.477}, "sites": [["Ba", "2a", 0, 0, 0], ["Sr", "2c", 0.5, 0.5, 0], ["Ag", "8l", 0, 0.3338, 0.2432]], "relaxed_in": "r²SCAN", "starting_structure": "a calculated one from the Alexandria database"}, "ground_state": {"method": "r²SCAN", "program": "our DFT code", "energy_above_hull_meV_per_atom": 11, "magnetic_order": "none"}, "notes_on_the_results": {"notes": ["Within 1.5 eV of the Fermi level the density of states, per eV and atom and averaged over about 0.1 eV, is highest (0.88) at +0.95 eV. Within 1.5 eV of the Fermi level it is lowest (0.24) at the lower end of that range.", "The rest of the states lies in shells that aren't named, such as most elements' outer s, or in no orbital, as between the atoms. At the Fermi level it is so large that the named shells are a poor description. Most metals' empty p shells aren't projected on, so their neighbours' counts and shares take in part of that weight."]}, "run_times": {"this_property": ["Our DFT code, r²SCAN single point with density of states, 2 runs (6 atoms, 9×9×9 k-mesh, 16×16×16 k-mesh for the density of states): 31 to 34 s each on 16 vCPUs (AMD EPYC).", "Of these, the runs added for the analysis of the shells (methods run: r²SCAN) used 9.1 vCPU-minutes.", "Of these, the runs added for the analysis of the Fermi level (methods run: r²SCAN) used 8.3 vCPU-minutes.", "A calculation may also rest on runs that weren't added for it."]}}